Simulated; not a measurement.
{"formula": "RbNaAsH", "space_group": "P3m1", "property": "refractive index and optical absorption", "method": {"name": "r²SCAN+rVV10 by independent particles, moved to HSE06's gap, without excitons, local fields, phonons or spin–orbit coupling", "program": "dft", "known_error": "In our tests on 54 crystals with direct gaps over 1.2 eV, it missed the refractive index measured below the gap by 3% on average, while Abbe numbers were about a quarter too high, and absorption near the edge was often only half the measured."}, "notes": ["The onsets share the error of HSE06's gap. In our tests on 150 semiconductors to which it gave 1 to 4 eV, HSE06 missed the measured gap by 0.3 eV on average, and was up to about 1 eV too narrow in ionic ones.", "The remaining notes are on the crystal's structure and ground state.", "The gap in r²SCAN+rVV10 is typically 20 to 30% too narrow, by our tests."], "caution": "Some of these results are doubtful; see the notes after them.", "structure": {"cell": {"a": 5.13, "c": 4.547}, "sites": [["Rb", "1a", 0, 0, 0], ["Na", "1b", "1/3", "2/3", 0.4948], ["As", "1c", "2/3", "1/3", 0.4956], ["H", "1c", "2/3", "1/3", 0.8349]], "relaxed_in": "r²SCAN+rVV10", "starting_structure": "a calculated one from the Alexandria database"}, "values": {"refractive_index_at_long_wavelengths": 2.16, "electronic_permittivity": 4.68, "refractive_index_at_589_nm": 2.48, "refractive_index_at_589_nm_by_polarisation": {"across c": 2.58, "along c": 2.27}, "birefringence_at_long_wavelengths": 0.105, "birefringence_at_589_nm": 0.316, "abbe_number": null, "onset_of_direct_absorption_at_1_per_μm_eV": 1.83, "onset_above_band_gap_eV": 0.31, "onset_of_direct_absorption_at_10_per_μm_eV": 2.83, "direct_absorption_at_589_nm_per_μm": 5.0, "efficiency_of_an_ideal_solar_cell_0.5_μm_thick_by_direct_absorption_percent": 20.8}, "ground_state": {"method": "r²SCAN+rVV10", "program": "dft", "energy_above_hull_meV_per_atom": 2, "magnetic_order": "none"}, "notes_on_the_results": {"notes": ["Every transition is moved up by 0.35 eV, which makes the least direct gap 1.82 eV, as in HSE06. The band gap in HSE06 is 1.52 eV, and without phonons nothing is absorbed between the two.", "The transition across r²SCAN+rVV10's least direct gap, at Γ, is allowed: its Kane energy 2|p|²/m is 3.54 eV, as a mean over polarisations (5.3 across c and 0.00 along c). That is summed over the 2 transitions within about 0.03 eV of the lowest.", "Some polarisation reaches 1 per μm at 1.82 eV, and at 2.94 eV all of them do, a spread of 1.11 eV. By axis, it is first reached at 1.82 eV across c and 2.94 eV along c.", "Up to 9 eV, the mean ε₂, smoothed by 0.1 eV, has peaks of 5.4 at 3.4 eV and 6.3 at 5.0 eV.", "Light of 589 nm lies above the direct gap, so the index there is the real part of a complex one, which we haven't tested and which can change fast with the wavelength. The mean index doesn't rise from 656 nm to 486, where it is 2.52 and 2.48, so it has no Abbe number.", "Sunlight (AM1.5G) offers 28.2 mA/cm² above the band gap of 1.52 eV, of which a film 500 nm thick on a mirror, with no reflection at its front, absorbs 18.6 by direct transitions. With only the radiative loss of a perfect absorber with that gap, a film's efficiency would be 20.8%. With so indirect a gap a real film also absorbs with a phonon's help, as silicon does, and could be far more efficient.", "Spin–orbit coupling, which is left out, narrows the band gap by 0.07 eV, and may move the onsets by as much."]}, "run_times": {"this_property": ["HSE06 single point with band energies (4 atoms, 162 k-points, bands at 2 k-points): 9 s on 16 vCPUs (AMD EPYC).", "r²SCAN+rVV10 single point with independent-particle optics (4 atoms, 180 k-points, 45-point k-mesh for the optics, 37 bands, k·p interpolation between the k-points): 29 s on 4 vCPUs (AMD EPYC).", "r²SCAN+rVV10 single point with independent-particle optics (4 atoms, 180 k-points, 1 k-point for the optics, 7 empty bands): 15 s on 4 vCPUs (Intel Xeon).", "Together these used 5.3 vCPU-minutes."]}}